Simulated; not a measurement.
{"formula": "BaCaO2", "space_group": "Pnma", "property": "point defect", "of": {"defect": "Ba on Ca's site"}, "method": {"name": "DD-RSH-CAM supercell at one k-point, with the atoms held where r²SCAN left them after a search in PBEsol, and corrected for its size", "program": "VASP 6.6.1, with our DFT code for the band gap and the permittivities, and pydefect 0.10.1 for the correction"}, "notes": ["Charges from +2 to −2 were calculated, in a supercell of 64 atoms whose images lie 9.7 Å apart. There, at one mean-value k-point, away from Γ, VASP relaxed 17 defect structures with PBEsol, and then, with r²SCAN, the best at each charge that the defect held. A relaxation stops, often at its first step in the second functional, once it is predicted to gain under 4 meV more in the first or 8 meV in the second, and that gain is counted. One that runs out of steps may have up to 50 meV left. The size correction (after Kumagai and Oba) uses a static permittivity of 15.0 to 18.8 by axis.", "An electron that might trap itself beside it wasn't sought. Only the nearest neighbours are listed, so longer bonds may be left out.", "In our tests on nine oxides of Zn, Cd or main-group metals, DD-RSH-CAM's gap was always wider than the measured one, by 0.7 eV on average. So this gap may be too wide, and levels may lie nearer one edge or both than is given.", "The remaining notes are on the crystal's structure and ground state.", "The gap in r²SCAN is typically 20 to 30% too narrow, by our tests."], "caution": "Some of these results are doubtful; see the notes after them.", "structure": {"cell": {"a": 6.256, "b": 3.713, "c": 12.127}, "sites": [["Ba", "4c", 0.0896, 0.25, 0.1421], ["Ca", "4c", 0.413, 0.25, 0.8926], ["O", "4c", 0.1561, 0.25, 0.752], ["O", "4c", 0.2158, 0.25, 0.4817]], "relaxed_in": "r²SCAN", "starting_structure": "a calculated one from the Materials Project"}, "values": {"host_band_gap_eV": 5.66, "stable_charges": null, "transition_levels": [{"charges": "+1/0", "above_valence_band_eV": null, "below_conduction_band_eV": null}]}, "ground_state": {"method": "r²SCAN", "program": "our DFT code", "energy_above_hull_meV_per_atom": 59, "magnetic_order": "none"}, "notes_on_the_results": {"notes": ["VASP then ran DD-RSH-CAM on five of the defect's structures and on the perfect cell, with the atoms held. Those are the states that were stable in r²SCAN or might become so, and the hybrid hasn't tested any other charge. The valence-band top is the perfect cell's highest level, moved by r²SCAN's step from its k-point to the true top, and the gap of 5.7 eV is DD-RSH-CAM's by our DFT code. DD-RSH-CAM's share of exact exchange falls from 100% at short range to 26% at long range, which is the inverse of the crystal's electronic permittivity, and is half way between at 0.4 Å.", "The study in r²SCAN has these doubts. A hole traps itself beside it by 0.54 eV, and in the perfect crystal by 0.44 eV, so the defect hardly binds it, and the energy and levels at a charge of +1 aren't counted. The hybrid ran only on its structures, so a level beside a charge of +1 isn't settled here either.", "A charge of −1 isn't counted, since its last carriers may belong to the host, and stay near the defect only in so small a cell. But it may be a real state of the defect.", "As the Fermi level rises through the gap, the defect's charge seems to go from +1 to 0, then −1. (+1/0) isn't settled, and came out 1.39 eV above the valence-band top and 4.27 eV below the conduction-band bottom. (0/−1) isn't settled, and came out 5.49 eV above the valence-band top and 0.17 eV below the conduction-band bottom.", "Counting from the valence-band top, the study from r²SCAN's energies, in HSE06's gap of 4.3 eV, has (+1/0) at 0.54 eV. That puts (+1/0) 3.73 eV below HSE06's conduction-band bottom. That study's energy at a charge of +1 isn't plain r²SCAN's, whose self-interaction tends to spread a carrier. The trapped hole's energy is taken from its orbital, as calculated in the same structure without that carrier. Not all of that study's levels are settled.", "At a charge of 0, it has 5 O at 2.52 to 2.62 Å, where Ca had 5 O at 2.29 to 2.43 Å. At a charge of −1, with one unpaired electron, it has 5 O at 2.51 to 2.61 Å, where Ca had 5 O at 2.29 to 2.43 Å. At a charge of +1, with one unpaired electron and 90% of the atoms' spin on two O, it has 5 O at 2.51 to 2.59 Å, where Ca had 5 O at 2.29 to 2.43 Å.", "At a charge of +2, DD-RSH-CAM leaves a force of 1.2 eV/Å, net of any in the perfect cell, on an atom of a localised state that misses being stable by 0.15 eV, so that state might gain up to some tenths of an eV by relaxing. With self-interaction taken out, the study in r²SCAN traps a hole 0.54 eV from the valence-band top, at a charge of +1. Methods can differ by half an eV or more on such a carrier, even on one structure."], "on_the_method": {"known_error": "This sort of defect wasn't checked systematically, but donors' levels deeper than 0.1 eV were 0.4 eV from measured ones on average, and anion vacancies' 0.2 eV."}}, "run_times": {"this_property": ["Our DFT code, r²SCAN DFPT permittivity and Born charges with their ground state (16 atoms, 30 k-points, further k-points of its own for the field's response): 13 s on 16 vCPUs (AMD EPYC).", "Our DFT code, RPA@r²SCAN dielectric matrix at one q-point with its ground state (16 atoms, 4 k-points, 1,175 empty bands, 150 eV screening cutoff): 52 s on 16 vCPUs (AMD EPYC).", "Our DFT code, DD-RSH-CAM single point (16 atoms, 30 k-points): 51 s on 16 vCPUs (AMD EPYC).", "Our DFT code, DD-RSH-CAM's screened stand-in single point with band energies (16 atoms, 30 k-points, bands at 1 k-point): 92 s on 16 vCPUs (AMD EPYC).", "Our DFT code, r²SCAN single point (16 atoms, 30 k-points): 11 s on 4 vCPUs (AMD EPYC).", "Our DFT code, HSE06 single point with band energies (16 atoms, 30 k-points, bands at 1 k-point): 40 s on 16 vCPUs (AMD EPYC).", "Our DFT code, r²SCAN single point with band energies (16 atoms, 64 k-points, bands at 4 k-points): 14 s on 4 vCPUs (AMD EPYC).", "Our DFT code, r²SCAN DFPT Γ-point phonons, permittivity and Born charges with their ground state (16 atoms, 30 k-points, further k-points of its own for the field's response): 34 s on 16 vCPUs (AMD EPYC).", "pydefect, finite-size charge corrections, 24 runs: 2 to 5 s each on 4 vCPUs (AMD EPYC), summing to 66 s.", "Its runs, timed or not, include those on the perfect crystal, and the semilocal search for the defect's structures."]}}